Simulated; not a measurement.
{"formula": "FeGa3", "space_group": "P4_2/mnm", "property": "sound speeds, the Debye temperature, and rough estimates of the thermal conductivity", "method": {"name": "Christoffel's equation for sound, starting from the crystal as relaxed in RPBE", "program": "dft", "run_in": "RPBE", "by_quantity": ["Debye temperature, longitudinal speed of sound, transverse speed of sound: RPBE, from the elastic constants"], "in_general": "The elastic constants, from strained cells in the ground state's own method, give the speeds and the Debye temperature. Cahill's model gives the conductivity of a glass, and Slack's formula a rough one for the crystal, with no scattering calculated and the anharmonicity guessed from Poisson's ratio. In our test on 51 measured crystals, with r²SCAN's elastic constants, Slack's was typically off by a factor of 2.6, either way. The ground state's own program gives the stresses. Our own scripts fit the elastic constants to them, and apply the published formulas."}, "structure": {"cell": {"a": 6.32, "c": 6.638}, "sites": [["Fe", "4f", 0.1567, 0.1567, 0], ["Ga", "4c", 0, 0.5, 0], ["Ga", "8j", 0.3441, 0.3441, 0.2632]], "relaxed_in": "RPBE", "starting_structure": "a measured one from the Crystallography Open Database"}, "values": {"longitudinal_sound_speed_of_a_polycrystal_in_km/s": 5.19, "shear_sound_speed_of_a_polycrystal_in_km/s": 3.08, "Debye_mean_of_the_sound_speeds_in_km/s": 3.39, "highest_sound_speed_in_any_direction_in_km/s": 5.45, "lowest_sound_speed_in_any_direction_in_km/s": 2.57, "acoustic_impedance_of_a_polycrystal_in_MRayl": 34.5, "Debye_temperature_from_the_elastic_constants_in_K": 396, "least_lattice_thermal_conductivity_at_300_K_by_Cahill's_model_in_W/(m_K)": 0.87, "lattice_thermal_conductivity_at_300_K_by_Slack's_formula_in_W/(m_K)": 9.0}, "notes_on_the_results": {"notes": ["Sound, from the elastic constants by the DFT code's RPBE: in a polycrystal 5.19 km/s lengthwise and 3.08 in shear, from a bulk modulus of 95.1 GPa, a shear modulus of 62.9 GPa and a density of 6.64 g/cm³. Its acoustic impedance is 34.5 MRayl.", "The three waves' speeds in km/s are 5.15, 3.37 and 3.36 along a; 4.48, 3.36 and 3.36 along c. Over all directions they range from 2.57 to 5.45.", "Debye temperature: 396 K, from a mean speed of 3.39 km/s, which is over the single crystal's directions and weights the slowest waves most.", "Cahill's model gives 0.87 W/(m K) at 300 K for the conductivity that its lattice would have as a glass, which is roughly the least that it could have.", "Slack's formula gives 9 W/(m K) at 300 K, for 16 atoms in the primitive cell and a Grüneisen parameter of 1.41, which is only guessed from Poisson's ratio, 0.23. No scattering of phonons was calculated."]}, "run_times": {"this_calculation": ["RPBE relaxation in a fixed cell for the elastic constants, 4 runs (16 atoms, 1,210 k-points, 4 steps): 69 s to 3.7 min each on 16 vCPUs, summing to 8.7 min."]}}